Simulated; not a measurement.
{"formula": "La2NiCuSi4", "space_group": "Amm2", "property": "barrier to an atom's migration", "of": {"atom": "Si", "mechanism": "vacancy", "path": "the easiest"}, "method": {"name": "r²SCAN in a supercell, on paths from nudged elastic bands in the learned potential PET-MAD", "program": "Our DFT code, with UPET 0.3.1 and ASE 3.30 for the paths", "known_error": ""}, "notes": ["The barrier is the least energy, above the lowest form of one isolated vacancy, at which the hops that were found join into an endless path. The energy to make the vacancy, its binding to other defects, and zero-point motion are left out.", "The supercell has 72 atoms and repeats every 10.5 Å, with the crystal's lattice held. The vacancy is neutral, since the crystal is a metal.", "The potential's own figures and the size corrections come from structures that the learned potential PET-MAD relaxed and DFT didn't. The potential was trained on r²SCAN.", "Only hops between Si's own sites were tried, though in an alloy a path through another element's may be lower.", "Each energy has its own size correction, for the strain between the defect and its periodic copies, which the potential finds in a cell of 288 atoms.", "An element's sites are numbered in the order in which the structure lists them.", "The search follows a limited number of forms and hops, and can miss a lower path.", "Fixed settings of the search for hops, unless a run says otherwise: BFGS relaxes the defect's forms to 0.015 eV/Å or for 150 steps, whichever comes first. Each hop is first relaxed halfway along, in up to 5 of the roomiest ways past the atoms in between. Only hops that may bear on a barrier, and a few more, get a band, by one of those ways. Another way gets one only if its middle lies below that band's top, so a lower way can be missed. A band starts with 5 to 9 images between its ends, and has springs of 1 eV/Å² and the improved tangent. FIRE moves it to 0.3 eV/Å or for 25 steps, and then, with its top image climbing and looser limits for the others, to 0.04 eV/Å or for 80 steps. A band that passes a resting place is split there. A top image that hasn't settled is then moved on its own, by BFGS. A hop is given up if its ends relax to other places, if over 0.12 eV/Å is left on its top image, or if an atom jumps over 2.2 Å between images. In a larger cell BFGS relaxes each form and saddle to 0.01 eV/Å or for 110 steps, with a saddle kept from moving along its unstable mode, or along its band if none is found. It counts as lost there if its fastest atom's distance to one of its 4 nearest neighbours changes by over 0.3 Å. Any band still running 120 minutes into the search is stopped, and so is any relaxation at 180 minutes.", "Fixed settings of the denser bands in PET-MAD: up to 12 hops that still have no saddle, and may decide the easiest path or the barrier that was asked for, get such bands from two starts, and keep the lower. Those have 7 to 35 images between their ends, whatever number the run has set, and springs of 5 eV/Å². FIRE moves them whole for up to 250 steps, and only then do their top images climb, by BFGS. They are given up 220 minutes into the search, and in this potential the search's other two limits on time are 180 minutes longer than usual.", "Fixed settings of DFT's correction of a hop: it takes up to 10 quasi-Newton steps, which start from the potential's force constants and move no atom over 0.2 Å. They end once the next is predicted to change the energy by under 0.02 eV, or 0.06 after the last that is allowed, and that change is added. A saddle whose first forces reach 0.15 eV/Å (rms) is also tested by a step off it, if any step is left."], "values": {"barrier_eV": 1.47, "path_crosses_the_crystal": "along a", "hops_calculated_in_DFT": [{"between": "Si3 and Si2", "length_Å": 2.44, "direction": "in the ac plane", "saddle_above_the_lowest_form_eV": 1.47}], "neighbours_of_the_moving_atom": {"at_the_limiting_saddle": "4 La at 3.01 Å, 2 Si at 3.06 to 3.25 Å and 1 Cu at 3.12 Å", "nearest_other_atom_there": "Ni at 3.42 Å", "nearest_La_there_had_they_not_moved": "2.94 to 2.99 Å", "nearest_La_when_it_is_on_its_lattice_site": "6 at 3.13 to 3.31 Å"}, "size_correction_in_the_barrier_eV": -0.04, "by_the_learned_potential_alone": {"barrier_eV": 1.4, "energies_along_the_limiting_hop_without_size_correction_eV": [0.0, 0.28, 1.01, 1.44, 1.09, 0.45, 0.2], "limiting_hop_bows_by_Å": 0.1}}, "structure": {"cell": {"a": 4.107, "b": 4.252, "c": 16.795}, "sites": [["La", "2a", 0, 0, 0], ["La", "2b", 0.5, 0, 0.2133], ["Ni", "2a", 0, 0, 0.7923], ["Cu", "2b", 0.5, 0, 0.4311], ["Si", "2a", 0, 0, 0.3555], ["Si", "2a", 0, 0, 0.6513], ["Si", "2b", 0.5, 0, 0.573], ["Si", "2b", 0.5, 0, 0.8565]], "relaxed_in": "r²SCAN", "starting_structure": "a calculated one from the Open Quantum Materials Database"}, "ground_state": {"method": "r²SCAN", "program": "our DFT code", "energy_above_hull_meV_per_atom": 1, "magnetic_order": "none"}, "repeats": [{"of": "a search for hops corrected by DFT", "report": ["The barrier for Si by vacancies isn't settled in VASP, since a calculation of the supercell couldn't be completed."]}], "notes_on_the_results": {"notes": ["As the potential relaxes it, without DFT, the vacancy is lowest at Si3. It is 0.17 eV higher at Si1, 0.21 eV higher at Si2 and 0.25 eV higher at Si4.", "On the potential's vacancy and saddle, r²SCAN found forces of 0.06 eV/Å (rms). Relaxing them in r²SCAN moved atoms by up to 0.04 Å. That took 1 step for the vacancy and 1 step for the saddle.", "Of 25 candidate hops, the potential has a finished band for 8. The search dropped 2 of the 25 beforehand, for lying over about 5 eV halfway or for sliding to another resting place. With no correction for the cell's size, it has the limiting hop's top at 1.44 eV. The lowest hops that this calculation left to the potential are one from Si1 to Si4, of 2.96 Å along ⟨110⟩, with its top at 1.81 eV; one from Si1 to Si2, of 4.04 Å in the bc plane, at 2.58 eV; one from Si3 to Si1, of 4.19 Å in the ac plane, at 3.05 eV. Those with no finished band include one from Si2 to Si4, of 5.77 Å, whose roughly relaxed middle lies at 1.72 eV (though its saddle is probably over 3.80).", "No barrier is given for all three directions, since the lowest path that was found between Si's own sites needs a hop of 4.19 Å, while Ni's lie 2.32 Å from them, so that a cycle of jumps through those, which isn't tried, may be lower.", "In the supercell the potential has 1.44 eV for the saddle that limits its own easiest path, and on the same structures, with no atom moved, a second potential, PET-OMat, has 1.34 eV."]}, "run_times": {"this_property": ["The learned potential PET-MAD, relaxations and nudged elastic bands for a vacancy's hops, then single points of the smaller cell in PET-OMat (71 atoms, at least 8 paths, minima and saddles relaxed again with 287 atoms): 16 min on 16 vCPUs (Intel Xeon).", "The learned potential PET-MAD, finite-difference Hessian to precondition DFT's steps, 2 runs (71 atoms): 46 to 47 s each on 4 vCPUs (AMD EPYC).", "Our DFT code, r²SCAN single point, 4 runs (71 atoms, 48 k-points): 87 s to 2.6 min each on 16 vCPUs (Intel Xeon), summing to 7.8 min.", "Together these used 6.5 vCPU-hours."]}}